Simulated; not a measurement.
{"formula": "Sr2YUO6", "space_group": "P2_1/c", "property": "Bader charges", "method": {"name": "r²SCAN+U (U = 1 eV on uranium), with Bader's analysis of the density", "program": "our DFT code", "known_error": "In our tests on over 100 crystals, our DFT code's and VASP's mean charges of an element differed by 0.01 e in the median, and by about 0.3 e at most, in perchlorates, where our DFT code's match a calculation with all the electrons."}, "notes": ["A Bader charge is not an oxidation state: in a salt it's usually smaller, and in an alloy it also counts how the atoms share the space.", "Our own script averages the atoms' charges, and gives any maximum of the density on a bond between two like atoms of a non-metal or metalloid to those atoms.", "The values leave out spin–orbit coupling.", "The remaining notes are on the crystal's structure and ground state.", "The ground state's moments on uranium are the spins alone, without the orbital moments that spin–orbit coupling brings. The real moments on uranium, and their order, may be quite different, or they may vanish.", "In our tests on UO₂, CeO₂ and CeF₃, the gap in r²SCAN+U was about 1 to 3 eV too narrow (against the measured gaps in Chen and Kaltsoyannis, J. Phys. Chem. C 126, 11426, 2022; Lukens et al., Chemical Science, 2023; and Itoh et al., Journal of Luminescence, 2009).", "With spin–orbit coupling a gap in r²SCAN+U is usually too narrow, so it needn't be nearer the real one than the gap without.", "r²SCAN+U can choose the wrong magnetic order, or give one to a crystal that really has none."], "caution": "The crystal's structure or ground state is in some doubt; see the notes after the results.", "values": {"mean_charges_e": {"Sr": 1.61, "Y": 2.22, "U": 2.77, "O": -1.37}, "mean_basin_volumes_Å3": {"Sr": 17.0, "Y": 12.3, "U": 15.2, "O": 15.3}}, "structure": {"cell": {"a": 5.951, "b": 6.084, "c": 10.366, "beta": 125.07}, "sites": [["Sr", "4e", 0.2609, 0.0444, 0.7493], ["Y", "2a", 0, 0, 0], ["U", "2d", 0.5, 0, 0.5], ["O", "4e", 0.1564, 0.038, 0.2564], ["O", "4e", 0.2606, 0.6978, 0.0511], ["O", "4e", 0.3589, 0.2106, 0.0557]], "relaxed_in": "r²SCAN+U (U = 1 eV on uranium)", "starting_structure": "a calculated one from the Alexandria database"}, "ground_state": {"method": "r²SCAN+U", "program": "our DFT code", "energy_above_hull_meV_per_atom": 0, "magnetic_order": "ferromagnetic", "kind_of_order_is_decided_in_this_method": false}, "notes_on_the_results": {"notes": ["The remaining notes are on the crystal's structure and ground state.", "The magnetic order is undecided, since the lowest states are too close to rank with confidence.", "The gap depends on the order: in r²SCAN+U and on the same k-points, another state, with opposed spins and no net moment, has a gap that is 0.12 eV wider."]}, "run_times": {"this_property": ["Our DFT code, r²SCAN+U single point with Bader charges (20 atoms, 144 k-points, spin-polarised): 68 s on 16 vCPUs (Intel Xeon)."]}}